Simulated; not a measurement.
{"formula": "Na2Te4O9", "space_group": "P-1", "property": "electric field gradients and quadrupole couplings", "method": {"name": "r²SCAN", "program": "dft", "known_error": "In our tests on 74 crystals, 83 quadrupole couplings of various elements lay typically 10% from the measured ones, and within 25% four times in five, though small ones can be far off."}, "notes": ["The gradients are for atoms at rest. Vzz is the tensor's principal value of largest size. A coupling is the size of eQVzz/h, for the isotope's tabulated quadrupole moment Q (Stone, IAEA, INDC(NDS)-0833, 2021). A site's number counts its element's sites in the structure's order.", "Spin–orbit coupling is left out, which can move the gradients at and beside Te. In our tests it moved some heavy elements' by next to nothing, and Bi's in Bi₂Se₃ by over half.", "The remaining notes are on the crystal's structure and ground state.", "The gap in r²SCAN is typically 20 to 30% too narrow, by our tests."], "caution": "Some of these results are doubtful; see the notes after them.", "values": {"sites": {"Na1": {"Vzz_1e21_V_per_m2": -1.4, "asymmetry": 0.09, "Vzz_axis": "towards a neighbouring O", "isotope": "23Na", "quadrupole_coupling_size_MHz": 3.53, "highest_NQR_line_MHz": 1.77}, "Na2": {"Vzz_1e21_V_per_m2": 1.32, "asymmetry": 0.98, "isotope": "23Na", "quadrupole_coupling_size_MHz": 3.32, "highest_NQR_line_MHz": 1.9}, "Te1": {"Vzz_1e21_V_per_m2": -50.0, "asymmetry": 0.15}, "Te2": {"Vzz_1e21_V_per_m2": -55.3, "asymmetry": 0.56}, "Te3": {"Vzz_1e21_V_per_m2": -49.6, "asymmetry": 0.21}, "Te4": {"Vzz_1e21_V_per_m2": -54.9, "asymmetry": 0.53}, "O1": {"Vzz_1e21_V_per_m2": 11.9, "asymmetry": 0.69, "isotope": "17O", "quadrupole_coupling_size_MHz": 7.38, "highest_NQR_line_MHz": 2.06}, "O2": {"Vzz_1e21_V_per_m2": 12.2, "asymmetry": 0.21, "isotope": "17O", "quadrupole_coupling_size_MHz": 7.57, "highest_NQR_line_MHz": 2.25}, "O3": {"Vzz_1e21_V_per_m2": 10.2, "asymmetry": 0.92, "isotope": "17O", "quadrupole_coupling_size_MHz": 6.33, "highest_NQR_line_MHz": 1.7}, "O4": {"Vzz_1e21_V_per_m2": 11.9, "asymmetry": 0.47, "isotope": "17O", "quadrupole_coupling_size_MHz": 7.38, "highest_NQR_line_MHz": 2.13}, "O5": {"Vzz_1e21_V_per_m2": 10.3, "asymmetry": 0.49, "isotope": "17O", "quadrupole_coupling_size_MHz": 6.37, "highest_NQR_line_MHz": 1.83}, "O6": {"Vzz_1e21_V_per_m2": 11.2, "asymmetry": 0.51, "isotope": "17O", "quadrupole_coupling_size_MHz": 6.9, "highest_NQR_line_MHz": 1.98}, "O7": {"Vzz_1e21_V_per_m2": 11.8, "asymmetry": 0.43, "isotope": "17O", "quadrupole_coupling_size_MHz": 7.31, "highest_NQR_line_MHz": 2.12}, "O8": {"Vzz_1e21_V_per_m2": 10.8, "asymmetry": 0.42, "isotope": "17O", "quadrupole_coupling_size_MHz": 6.69, "highest_NQR_line_MHz": 1.94}, "O9": {"Vzz_1e21_V_per_m2": 11.8, "asymmetry": 0.14, "isotope": "17O", "quadrupole_coupling_size_MHz": 7.33, "highest_NQR_line_MHz": 2.19}}}, "structure": {"cell": {"a": 6.901, "b": 7.389, "c": 10.528, "alpha": 109.88, "beta": 90.44, "gamma": 110.11}, "sites": [["Na", "2i", 0.0194, 0.3221, 0.3641], ["Na", "2i", 0.477, 0.7187, 0.4877], ["Te", "2i", 0.0133, 0.7864, 0.9912], ["Te", "2i", 0.0276, 0.8276, 0.3317], ["Te", "2i", 0.4572, 0.1326, 0.7841], ["Te", "2i", 0.4788, 0.2946, 0.1955], ["O", "2i", 0.0342, 0.3386, 0.8589], ["O", "2i", 0.0366, 0.3743, 0.5963], ["O", "2i", 0.0598, 0.996, 0.8845], ["O", "2i", 0.2815, 0.3588, 0.0927], ["O", "2i", 0.2846, 0.1861, 0.6665], ["O", "2i", 0.3322, 1.0007, 0.1135], ["O", "2i", 0.3387, 0.8311, 0.3343], ["O", "2i", 0.3388, 0.842, 0.7001], ["O", "2i", 0.3638, 0.3593, 0.3534]], "relaxed_in": "r²SCAN", "starting_structure": "a calculated one from the Materials Project"}, "ground_state": {"method": "r²SCAN", "program": "dft", "energy_above_hull_meV_per_atom": 0, "magnetic_order": "none"}, "notes_on_the_results": {"notes": ["Where the asymmetry is near 1, Vzz's sign and axis say little."]}, "run_times": {"this_property": ["r²SCAN single point with electric field gradients (30 atoms, 90 k-points): 20 s on 16 vCPUs (AMD EPYC)."]}}